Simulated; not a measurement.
{"formula": "Rb4K3O2I3", "space_group": "Immm", "property": "electric field gradients and quadrupole couplings", "method": {"name": "r²SCAN+rVV10", "program": "dft", "known_error": "In our tests on 74 crystals, 83 quadrupole couplings of various elements lay typically 10% from the measured ones, and within 25% four times in five, though small ones can be far off."}, "notes": ["The gradients are for atoms at rest. Vzz is the tensor's principal value of largest size. A coupling is the size of eQVzz/h, for the isotope's tabulated quadrupole moment Q (Stone, IAEA, INDC(NDS)-0833, 2021). A site's number counts its element's sites in the structure's order.", "Spin–orbit coupling is left out, which can move the gradients at and beside I. In our tests it moved some heavy elements' by next to nothing, and Bi's in Bi₂Se₃ by over half.", "The remaining notes are on the crystal's structure and ground state.", "The gap in r²SCAN+rVV10 is typically 20 to 30% too narrow, by our tests."], "values": {"sites": {"Rb1": {"Vzz_1e21_V_per_m2": -8.8, "asymmetry": 0.07, "isotope": "87Rb", "quadrupole_coupling_size_MHz": 28.4, "highest_NQR_line_MHz": 14.2}, "Rb2": {"Vzz_1e21_V_per_m2": -17.3, "asymmetry": 0.03, "isotope": "87Rb", "quadrupole_coupling_size_MHz": 55.8, "highest_NQR_line_MHz": 27.9}, "K1": {"Vzz_1e21_V_per_m2": -8.85, "asymmetry": 0.01, "isotope": "39K", "quadrupole_coupling_size_MHz": 12.9, "highest_NQR_line_MHz": 6.45}, "K2": {"Vzz_1e21_V_per_m2": -8.79, "asymmetry": 0.04, "isotope": "39K", "quadrupole_coupling_size_MHz": 12.8, "highest_NQR_line_MHz": 6.41}, "O": {"Vzz_1e21_V_per_m2": -0.99, "asymmetry": 0.33, "isotope": "17O", "quadrupole_coupling_size_MHz": 0.614, "highest_NQR_line_MHz": 0.18}, "I1": {"Vzz_1e21_V_per_m2": 3.59, "asymmetry": 0.25, "Vzz_axis": "along b", "isotope": "127I", "quadrupole_coupling_size_MHz": 59.8, "highest_NQR_line_MHz": 17.7}, "I2": {"Vzz_1e21_V_per_m2": 2.49, "asymmetry": 0.25, "Vzz_axis": "along b", "isotope": "127I", "quadrupole_coupling_size_MHz": 41.5, "highest_NQR_line_MHz": 12.3}}}, "structure": {"cell": {"a": 5.275, "b": 5.501, "c": 28.587}, "sites": [["Rb", "4i", 0, 0, 0.1862], ["Rb", "4j", 0.5, 0, 0.408], ["K", "2a", 0, 0, 0], ["K", "4j", 0.5, 0, 0.0923], ["O", "4i", 0, 0, 0.0925], ["I", "2c", 0.5, 0.5, 0], ["I", "4i", 0, 0, 0.3169]], "relaxed_in": "r²SCAN+rVV10", "starting_structure": "a calculated one from the Alexandria database"}, "ground_state": {"method": "r²SCAN+rVV10", "program": "dft", "energy_above_hull_meV_per_atom": 9, "magnetic_order": "none"}, "notes_on_the_results": {"notes": ["By Löwdin's projections, I1's p orbital along the axis of Vzz holds 1.89 electrons, and the two across it 1.90 each on average; I2's p orbital along the axis of Vzz holds 1.90 electrons, and the two across it 1.91 each on average. These counts move charge from anions to cations, so they compare only between sites with like neighbours, and to about 0.03 electron. In our tests an imbalance of under 0.2 electron followed the gradient poorly."]}, "run_times": {"this_property": ["r²SCAN+rVV10 single point with electric field gradients (12 atoms, 96 k-points): 47 s on 4 vCPUs (Intel Xeon).", "r²SCAN+rVV10 single point (12 atoms, 96 k-points): 51 s on 4 vCPUs (Intel Xeon).", "Together these used 6.5 vCPU-minutes."]}}